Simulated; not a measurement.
{"formula": "RhAsS", "space_group": "Pca2_1", "property": "refractive index and optical absorption", "method": {"name": "r²SCAN by independent particles, moved to HSE06's gap, without excitons, local fields, phonons or spin–orbit coupling", "program": "dft", "known_error": "In our tests on 54 crystals with direct gaps over 1.2 eV, it missed the refractive index measured below the gap by 3% on average, while Abbe numbers were about a quarter too high, and absorption near the edge was often only half the measured."}, "notes": ["The onsets share the error of HSE06's gap. In our tests on 13 compounds of Ru, Rh or Os without moments, to which it gave under 2.3 eV, HSE06's gap was always wider than the measured one, by 0.35 eV on average.", "Coordinates of k are in the reciprocal axes of the conventional cell.", "The remaining notes are on the crystal's structure and ground state.", "The gap in r²SCAN is typically 20 to 30% too narrow, by our tests."], "caution": "Some of these results are doubtful; see the notes after them.", "values": {"refractive_index_at_long_wavelengths": 3.82, "electronic_permittivity": 14.6, "refractive_index_at_589_nm": 4.63, "refractive_index_at_589_nm_by_polarisation": {"along a": 4.65, "along b": 4.61, "along c": 4.62}, "birefringence_at_long_wavelengths": 0.008, "birefringence_at_589_nm": 0.047, "abbe_number": null, "onset_of_direct_absorption_at_1_per_μm_eV": 2.31, "onset_above_band_gap_eV": 0.45, "onset_of_direct_absorption_at_10_per_μm_eV": 2.5, "direct_absorption_at_589_nm_per_μm": 0, "efficiency_of_an_ideal_solar_cell_0.5_μm_thick_by_direct_absorption_percent": 12.3}, "structure": {"cell": {"a": 5.808, "b": 5.818, "c": 5.8}, "sites": [["Rh", "4a", 0.0002, 0.2468, 0], ["As", "4a", 0.1145, 0.634, 0.1146], ["S", "4a", 0.1133, 0.1366, 0.3875]], "relaxed_in": "r²SCAN", "starting_structure": "a calculated one from the Open Quantum Materials Database"}, "ground_state": {"method": "r²SCAN", "program": "dft", "energy_above_hull_meV_per_atom": 0, "magnetic_order": "none"}, "notes_on_the_results": {"notes": ["Every transition is moved up by 0.55 eV, which makes the least direct gap 2.31 eV, as in HSE06. The band gap in HSE06 is 1.86 eV, and without phonons nothing is absorbed between the two.", "The transition across r²SCAN's least direct gap, at a point near k = (0.38, 0.35, 0.16), is weak: its Kane energy 2|p|²/m is 0.26 eV, as a mean over polarisations (0.64 along a, 0.08 along b and 0.06 along c). The first transition at that point whose mean Kane energy is 1 eV or more lies 0.67 eV higher.", "The polarisations' onsets lie close together: their spread, from where one reaches 1 per μm to where all do, is 0.02 eV.", "Up to 9 eV, the mean ε₂, smoothed, has a peak of 31 at 3.1 eV.", "The mean index rises by 1.2123 from 656 to 486 nm, for an Abbe number of 3.0, which doesn't count, since the crystal absorbs at or near those wavelengths.", "Sunlight (AM1.5G) offers 17.9 mA/cm² above the band gap of 1.86 eV, of which a film 500 nm thick on a mirror, with no reflection at its front, absorbs 8.7. With only the radiative loss of a perfect absorber with that gap, a film's efficiency would be 12.3%. That counts only direct absorption. With so indirect a gap a real film also absorbs with a phonon's help, as silicon does, and could be far more efficient."]}, "run_times": {"this_property": ["HSE06 single point with band energies (12 atoms, 5×5×5 k-mesh, bands at 5 k-points): 1.9 min on 16 vCPUs (AMD EPYC).", "r²SCAN single point with independent-particle optics, 2 runs (12 atoms, 96 k-points): 23 s (1 k-point for the optics, 39 empty bands) and 5.7 min (61 empty bands) on 4 vCPUs (AMD EPYC).", "Together these used 55 vCPU-minutes."]}}